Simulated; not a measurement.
{"formula": "LaBi7Ti6O24", "space_group": "P1", "property": "orbital make-up of the electronic states", "method": {"name": "r²SCAN, with Löwdin's projections of the states", "program": "our DFT code", "known_error": "In our tests on 61 crystals, our DFT code and VASP agreed within 0.05 eV on a centre and 1 point on a share nine times in ten, but another choice of orbitals often changes a share by 10 to 60% of itself, and typically moves a centre by 0.1 eV, or by 0.3 for an early metal's d and 0.7 for a metal's p."}, "notes": ["Our DFT code projects the states on free atoms' orbitals, made orthogonal by Löwdin's method, and our own script averages over energy, so counts and shares are approximate.", "A shell's centre is the mean energy of the middle 80% of its filled states, over all its element's atoms, and its marks are the means around their 10% and 90% points. Its count includes its share of the bonds, so a formally empty shell has one too.", "What a shell has below the lowest energy that is counted, as in the 2s bands of N, O and F, is left out, so its count can be short.", "Energies are from the valence-band top, and states are counted down to −12 eV, or −17 for Bi 6s. A shell may have gaps between its marks, so its centre is a mean and needn't be a level. Weight in a distant band can pull a mark far out, and the centre too.", "The shares of the highest filled and the lowest empty state are means over any states that are degenerate with them. Those within 0.3 eV can differ, since a flatter band nearby can outweigh that state.", "The rest of the states lies in shells that aren't named, such as most elements' outer s, or in no orbital, as between the atoms. Most metals' empty p shells aren't projected on, so their neighbours' counts and shares take in part of that weight.", "The d shell of La is wide enough to take in part of the neighbours' states, so its weight in the filled states can be too high.", "The f shell of La is empty in the free atom, so its count is mixed in from other states, and its weight in the filled states depends much on the projection.", "These states are calculated without spin–orbit coupling, which would split Bi 6p.", "The remaining notes are on the crystal's structure and ground state.", "With spin–orbit coupling a gap in r²SCAN is usually too narrow, so it needn't be nearer the real one than the gap without."], "caution": "The crystal's structure or ground state is in some doubt; see the notes after the results.", "structure": {"cell": {"a": 5.417, "b": 5.445, "c": 16.851, "alpha": 99.24, "beta": 89.93, "gamma": 90.15}, "sites": [["La", "1a", 0.0083, 0.0007, -0.0017], ["Bi", "1a", 0.0077, 0.8349, 0.7378], ["Bi", "1a", 0.025, 0.094, 0.2939], ["Bi", "1a", 0.4793, 0.5922, 0.2934], ["Bi", "1a", 0.5151, 0.4796, 0.0092], ["Bi", "1a", 0.4967, 0.3342, 0.7378], ["Bi", "1a", 0.5237, 0.1736, 0.4474], ["Bi", "1a", 0.9812, 0.6749, 0.447], ["Ti", "1a", 0.0063, 0.587, 0.1283], ["Ti", "1a", -0.0011, 0.3226, 0.6149], ["Ti", "1a", 0.501, 0.9481, 0.8731], ["Ti", "1a", 0.5021, 0.822, 0.6148], ["Ti", "1a", 0.503, 0.0757, 0.1291], ["Ti", "1a", 0.996, 0.4497, 0.8741], ["O", "1a", 0.0608, 0.4408, 0.7574], ["O", "1a", 0.0596, 0.6429, 0.2334], ["O", "1a", 0.2132, 0.6294, 0.6267], ["O", "1a", 0.2099, 0.2, 0.889], ["O", "1a", 0.2328, 0.3116, 0.0946], ["O", "1a", 0.2757, 0.7113, 0.8923], ["O", "1a", 0.2417, 0.4102, 0.3717], ["O", "1a", 0.2707, 0.8109, 0.0952], ["O", "1a", 0.2614, 0.9097, 0.3716], ["O", "1a", 0.2833, 0.128, 0.6276], ["O", "1a", 0.4359, 0.9337, 0.757], ["O", "1a", 0.4457, 0.1456, 0.2342], ["O", "1a", 0.5546, 0.7784, 0.5108], ["O", "1a", 0.5571, 0.0591, 0.9888], ["O", "1a", 0.7192, 0.37, 0.1164], ["O", "1a", 0.7323, 0.59, 0.65], ["O", "1a", 0.7064, 0.2611, 0.8577], ["O", "1a", 0.7912, 0.7663, 0.8622], ["O", "1a", 0.7417, 0.4103, 0.3713], ["O", "1a", 0.7624, 0.9103, 0.3715], ["O", "1a", 0.7641, 0.0916, 0.6506], ["O", "1a", 0.78, 0.8678, 0.1191], ["O", "1a", 0.9341, 0.5312, 0.9893], ["O", "1a", 0.9466, 0.2756, 0.5108]], "relaxed_in": "r²SCAN", "starting_structure": "a calculated one from the Materials Project"}, "values": {"filled_shells": {"La 5d": {"electrons_per_atom": 1.1, "centre_eV": -2.97, "lower_mark_eV": -4.6, "upper_mark_eV": -1.2}, "La 4f": {"electrons_per_atom": 0.2, "centre_eV": -1.9, "lower_mark_eV": -4.0, "upper_mark_eV": -0.7}, "Bi 6s": {"electrons_per_atom": 1.8, "centre_eV": -8.1, "lower_mark_eV": -9.9, "upper_mark_eV": -1.0}, "Bi 6p": {"electrons_per_atom": 1.3, "centre_eV": -3.64, "lower_mark_eV": -5.0, "upper_mark_eV": -1.4}, "Ti 3d": {"electrons_per_atom": 2.0, "centre_eV": -3.19, "lower_mark_eV": -4.7, "upper_mark_eV": -1.4}, "O 2p": {"electrons_per_atom": 4.9, "centre_eV": -2.47, "lower_mark_eV": -4.6, "upper_mark_eV": -0.8}}, "shares_within_0.3_eV_of_the_valence_band_top_percent": {"O 2p": 82, "Bi 6s": 11, "Ti 3d": 2, "Bi 6p": 2, "the rest": 2}, "shares_within_0.3_eV_of_the_conduction_band_bottom_percent": {"Ti 3d": 91, "O 2p": 6, "Bi 6p": 2, "the rest": 1}, "shares_of_the_highest_filled_state_percent": {"O 2p": 75, "Bi 6s": 19, "Bi 6p": 3, "Ti 3d": 1, "the rest": 2}, "shares_of_the_lowest_empty_state_percent": {"Ti 3d": 94, "O 2p": 3, "Bi 6p": 1, "the rest": 1}}, "ground_state": {"method": "r²SCAN", "program": "our DFT code", "energy_above_hull_meV_per_atom": 0, "magnetic_order": "none"}, "notes_on_the_results": {"notes": ["The remaining notes are on the crystal's structure and ground state.", "The ground state's band edges weren't searched for again with spin–orbit coupling, so its gap with that may be too wide.", "Without spin–orbit coupling, a wide gap in r²SCAN of an oxide of Bi is typically within about 10% of the measured edge of absorption."]}, "run_times": {"this_property": ["Our DFT code, r²SCAN single point with density of states (38 atoms, 75 k-points, 440-point k-mesh for the density of states): 7.8 min on 16 vCPUs (AMD EPYC)."]}}